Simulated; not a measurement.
{"formula": "BaCu(SeO3)2", "space_group": "C2/c", "property": "altermagnetism and spin splitting", "method": {"name": "r²SCAN", "program": "dft", "known_error": "Its classing of a given order agreed with a second analysis for all 137 antiferromagnets in our tests, so it is as sure as the calculated order and structure."}, "notes": ["In the calculated order, spins are opposed in half of the Cu–Cu pairs at 4.82 Å and in all at 5.15 Å. The real crystal's pattern can be another.", "The remaining notes are on the crystal's structure and ground state.", "r²SCAN can choose the wrong magnetic order, or give one to a crystal that really has none."], "caution": "The crystal's structure or ground state is in some doubt; see the notes after the results.", "structure": {"cell": {"a": 8.155, "b": 5.153, "c": 15.821, "beta": 90.71}, "sites": [["Ba", "4e", 0, 0.0242, 0.25], ["Cu", "4a", 0, 0, 0], ["Se", "8f", 0.1401, 0.494, 0.4098], ["O", "8f", 0.0251, 0.288, 0.0794], ["O", "8f", 0.0423, 0.2114, 0.9033], ["O", "8f", 0.183, 0.4536, 0.3072]], "relaxed_in": "r²SCAN", "starting_structure": "a measured one from the Crystallography Open Database"}, "values": {"is_altermagnet": false, "largest_spin_moment_within_a_sphere_μB": 0.66, "best_other_order_less_best_altermagnet_meV_per_magnetic_atom": -8.4}, "ground_state": {"method": "r²SCAN", "program": "dft", "energy_above_hull_meV_per_atom": 0, "magnetic_order": "antiferromagnetic"}, "notes_on_the_results": {"notes": ["It isn't an altermagnet, since a translation takes one spin's atoms to the other's, which makes the two spins' bands the same at every k-point. Of the orders that were searched, the best altermagnet lies 8.4 meV per Cu higher. That compares the best order of each sort on the structure and k-points of the search's rougher runs, and so leaves out what each gains by relaxing.", "The remaining notes are on the crystal's structure and ground state.", "Without a U, the gap in r²SCAN of a compound with moments on an open d shell can be several times too narrow."]}}